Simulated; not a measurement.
{"what": "Modifying a surface, as before an etch: added O, on Ge(100)-(2×1), with one H on each dimer atom", "coverage": "2 O atoms in the cell, which is 1.6 per nm², or 1/4 for each (1×1) cell of the unreconstructed face", "series": "The coverage changes, through 1, 2, 4, 8, 16 and 24 in the cell.", "method": "Plane-wave PAW DFT in our DFT code, with a smooth cutoff centred on 570 eV, a Γ-centred 3×3 mesh, a dipole correction, and Gaussian smearing of 0.02 eV, extrapolated to zero. Slabs and gases were relaxed in r²SCAN+rVV10. RPBE, rev-vdW-DF2 and HSE06 are single points on the r²SCAN+rVV10 structures and lattice, and of those only rev-vdW-DF2 has dispersion. The cell keeps the untreated lattice, so a modified layer can be strained. Energies have no zero-point, thermal or spin–orbit terms, and none is a barrier. Each slab's energy had a search for lower electronic states, spin-polarised ones included (a lighter one in HSE06). Each gas is the lowest of a few shapes, in each functional's own lowest spin, which needn't be the measured ground state.", "starting_surface": "Ge₅₆H₂₄, over 128.0 Å². The slab was cut from the bulk crystal, with 7 atomic layers and an H-capped back. The lowest 2 layers and their H are held.", "search": "Basin hopping with short anneals, on the learned potentials PET-MAD-XS and PET-MAD-S (1.6), which have no spin, tried 4,225 structures, with the added atoms on the surface, in its bonds and beneath it. The surface's own atoms could move, but none was added or lost. A structure didn't count if a molecule had come off, if two like added atoms had bonded, if one lay among the held atoms, or if it stood over 6 Å above the starting top. DFT calculated 16 of them and relaxed 9, with PET-MAD-S choosing the optimiser's steps. The lowest in this cell needn't be the real surface's form, nor one that it can reach.", "known_errors": "This kind's check against measurements passed for structures, and missed for energies and levels. In r²SCAN+rVV10, 25 bond lengths of adatoms on metals, Si and Ge were off by a mean 1.3% (0.03 Å), and the commonest site was right in all 30 layers, though for I on Ni(100) the lowest structure was a rebuilt one, and not the measured overlayer. It overbound H, O, Cl and I on metals by a mean 12% of the bond to the free atom (0.41 eV in 14 cases, against a mark of 8%), and by 28% in the four with a halogen. On those 14, rev-vdW-DF2 erred by 12% and RPBE by 5%. They take the lowest calculated coverage, which can be below the measured one. In r²SCAN+rVV10, eight changes of a work function, ionisation energy or electron affinity were off by a mean 38% (0.51 eV, against a mark of 25%), and 11 of 12 measured signs were right. The largest error was 87% (2.6 eV), for O on diamond, where the search found a rebuilt layer that the real surface needn't have. No binding energy was checked on a semiconductor. Against nine measured enthalpies of reactions among main-group gases, the bare electronic energies were off by a mean 2% (0.16 eV) in r²SCAN+rVV10, 8% in RPBE, 5% in rev-vdW-DF2 and 2% in HSE06. Against four of tungsten's fluorides, which also lack spin–orbit coupling, r²SCAN+rVV10 overbound by a mean 7% (0.9 eV). Removal energies haven't been checked against measurements, and aren't etch rates. They can jump by several eV between coverages, with how well the hole heals. Of about 1,600 whose remaining atoms another calculation also reached, a fifth were over 10% lower with the rest in its lowest known form. RPBE's removal energies can be far below the others'. In one test each on Si, TiN and HfO₂, relaxing the slabs in RPBE at its own volume raised them by 1, 5 and 19% (up to 0.65 eV), which closed under a fifth of that difference. A second search, twice as hard and from another seed, ended over 0.05 eV a cell above or below the first in 3 of 78 plain overlayers, and in 33 of 76 rebuilt layers. Those 33 differed by a median 3% of the mean reaction energy (0.04 eV), and four by over 10%. On the same structures and one k-point, VASP differed from our DFT code by a mean 0.7% in both 173 reaction energies (0.01 eV) and 100 removal energies (0.03 eV). Lower structures can still have been missed. A rebuilt layer's shift of levels depends on the structure that its search ended in, which all the methods share. In 76 such layers a second search moved it by a mean 22% (0.24 eV) in r²SCAN+rVV10, and by up to 2 eV, with a change of sign. It moved 78 plain overlayers' shifts by a mean 4%, and seven of those by 0.05 to 0.5 eV.", "lowest_structure_in_r²SCAN+rVV10": "Back bonds broken in the cell: 1. Added atoms that lie beneath a neighbour: 0.", "reaction_energies_eV (negative is downhill)": [{"reaction": "1/2 O₂(g) → O(surface)", "mean_from_the_starting_surface": {"r²SCAN+rVV10": -2.62, "RPBE": -2.24, "rev-vdW-DF2": -2.53, "HSE06": -2.49}, "methods_on_its_sign": "they agree", "mean_from_1_to_2_in_the_cell": {"r²SCAN+rVV10": -2.74, "RPBE": -2.26, "rev-vdW-DF2": -2.61, "HSE06": -2.55}}, {"reaction": "O(g) → O(surface)", "mean_from_the_starting_surface": {"r²SCAN+rVV10": -5.46, "RPBE": -5.13, "rev-vdW-DF2": -5.61, "HSE06": -5.2}, "methods_on_its_sign": "they agree"}, {"reaction": "H₂O(g) → O(surface) + H₂(g)", "mean_from_the_starting_surface": {"r²SCAN+rVV10": -0.14, "RPBE": 0.12, "rev-vdW-DF2": -0.1, "HSE06": 0.13}, "methods_on_its_sign": "they disagree, though the two with dispersion agree"}], "taking_off_an_atom": {"about": "The energy to take one atom of the surface into the gas, alone or with ligands from within 5 Å. PET-MAD-S ranked up to 12 unlike atoms that have enough within that reach, mostly with only their own and the nearest others, and DFT relaxed what the easiest of those left behind. That had no further search, so each value is an upper bound on its reaction's energy in this cell. A lone atom was taken from a modified site. Bonds and moves are net changes, since a like atom can drop into the hole. Only these products were tried.", "from_this_surface": [{"leaves_as": "GeH(g)", "its_unpaired_electrons_in_r²SCAN+rVV10": 1, "energy_eV": {"r²SCAN+rVV10": 5.21, "RPBE": 4.14, "rev-vdW-DF2": 4.65, "HSE06": 4.97}, "methods_on_the_sign": "they agree", "bonds_cut": {"Ge–Ge": 2, "Ge–O": 1}, "net_bonds_gained_by_the_rest": {"Ge–O": 1}, "its_ligands": "It had 1 of its 1 ligand already.", "atoms_tried": 11, "largest_move_of_the_rest_Å": 1.97}, {"leaves_as": "GeO(g)", "its_unpaired_electrons_in_r²SCAN+rVV10": 0, "energy_eV": {"r²SCAN+rVV10": 3.89, "RPBE": 2.81, "rev-vdW-DF2": 3.23, "HSE06": 3.73}, "methods_on_the_sign": "they agree", "bonds_cut": {"Ge–Ge": 2, "Ge–O": 1, "O–H": 1}, "net_bonds_gained_by_the_rest": {"Ge–H": 1, "Ge–O": 1}, "its_ligands": "It had 1 of its 1 ligand already.", "atoms_tried": 8, "largest_move_of_the_rest_Å": 2.74}], "from_the_starting_surface": [{"leaves_as": "GeH(g)", "its_unpaired_electrons_in_r²SCAN+rVV10": 1, "energy_eV": {"r²SCAN+rVV10": 5.78, "RPBE": 4.53, "rev-vdW-DF2": 5.07, "HSE06": 5.62}, "methods_on_the_sign": "they agree", "bonds_cut": {"Ge–Ge": 3}, "its_ligands": "It had 1 of its 1 ligand already.", "atoms_tried": 3, "largest_move_of_the_rest_Å": 1.47, "with_the_rest_in_its_lowest_known_form": {"about": "Another calculation reached a lower structure of the remaining atoms, by taking GeI off the surface with H replaced by I (1 in the cell). Getting there from this one may take several hops, which weren't calculated.", "energy_eV": {"r²SCAN+rVV10": 5.58, "RPBE": 4.3, "rev-vdW-DF2": 4.84, "HSE06": 5.41}}}]}, "the_modified_layer": {"about": "All in r²SCAN+rVV10, as means over each group. For the surface's own atoms, two numbers are the values before and after the modification. Bonds are judged by distance. A back bond joins two of the starting surface's atoms, other than H and terminal groups, and counts as broken once it's 25% longer or another atom has gone into it. ICOHP (more negative for a stronger covalent bond, and not a bond energy) and the bond order ICOBI come from our DFT code's own, still provisional projection, and compare only between bonds of the same elements. Bader's charges are left out where their basins are in doubt. Löwdin's depend on the projection, and show only trends.", "added_atoms": [{"atoms": "1 O, bonded to 2 Ge", "height_over_those_Å": 0.74, "Bader_charge_e": -1.27, "Löwdin_charge_e": -0.74, "O–Ge": {"length_Å": 1.794, "ICOHP_eV": -7.15, "ICOBI": 0.79}}, {"atoms": "1 O, bonded to 1 Ge and 1 H", "height_over_those_Å": 0.31, "Bader_charge_e": -1.21, "Löwdin_charge_e": -0.74, "O–Ge": {"length_Å": 1.784, "ICOHP_eV": -7.25, "ICOBI": 0.8}, "O–H": {"length_Å": 0.964, "ICOHP_eV": -9.03, "ICOBI": 0.81}}], "lowest_and_highest_added_atom_over_the_starting_top_Å": [-0.64, 0.01], "mean_distance_to_the_nearest_like_added_atom_Å": {"O": 2.78}, "the_surface's_atoms": [{"atoms": "1 Ge, bonded to 1 O of the added atoms", "rise_Å": 0.09, "Bader_charge_e": [0.31, 0.96], "change_of_Löwdin_charge_e": 0.48, "back_bonds_an_atom": {"before": 3.0, "kept": 2.0, "broken": 1.0}, "kept_back_bonds": {"to": "Ge", "length_Å": [2.447, 2.446], "ICOHP_eV": [-5.22, -5.26], "ICOBI": [0.906, 0.868]}}, {"atoms": "1 Ge, bonded to 2 O of the added atoms", "rise_Å": 0.04, "Bader_charge_e": [0.31, 1.25], "change_of_Löwdin_charge_e": 0.84, "back_bonds_an_atom": {"before": 3.0, "kept": 2.0, "broken": 1.0}, "kept_back_bonds": {"to": "Ge", "length_Å": [2.447, 2.447], "ICOHP_eV": [-5.22, -5.28], "ICOBI": [0.906, 0.816]}}], "broken_back_bonds_in_the_cell": 1}, "levels_eV": {"about": "The edges are the highest filled and lowest empty levels on the mesh, from the vacuum over the top face. The whole slab's are often states of its untreated back, so the upper half's take only levels with a third or more of their weight above about the starting slab's middle, and can jump by 1 eV or more as a level crosses that share. They are a thin slab's, which may be surface states, and aren't the bulk's ionisation energy or electron affinity.", "edges": {"r²SCAN+rVV10": {"before": {"whole_slab": [-4.92, -3.54], "upper_half": [-4.92, -3.54]}, "after": {"whole_slab": [-4.94, -3.44], "upper_half": [-4.94, -3.44]}}, "HSE06": {"before": {"whole_slab": [-5.09, -3.35], "upper_half": [-5.09, -3.35]}, "after": {"whole_slab": [-5.14, -3.27], "upper_half": [-5.14, -3.27]}}}, "rise_of_the_vacuum_level_over_the_held_atoms'_potential": {"r²SCAN+rVV10": 0.06, "RPBE": 0.05, "rev-vdW-DF2": 0.06, "HSE06": 0.08}}, "other_structures": {"others_that_r²SCAN+rVV10_relaxed_to_within_0.01_to_0.2_eV_a_cell": 3, "some_with_other_sites_or_bonds (which needn't be the next lowest)": [{"r²SCAN+rVV10_energy_above_this_one_eV_a_cell": 0.17, "added_atoms": "2 O bonded to 1 Ge and 1 H. Broken bonds of the surface's own: 0."}]}, "structure": {"about": "Relaxed in r²SCAN+rVV10, in Cartesian Å, and without its 56 deepest atoms.", "cell": [[11.313, 0.0, 0.0], [0.0, 11.313, 0.0], [0.0, 0.0, 30.0]], "added": ["O 8.98 2.34 12.72", "O 7.07 4.25 12.06"], "others": ["H 8.60 2.71 13.52", "H 5.49 0.15 12.70", "H 11.17 5.82 12.70", "H 2.98 2.67 12.70", "H 8.64 8.34 12.70", "H 0.15 11.16 12.70", "H 2.68 8.64 12.69", "H 5.26 6.05 12.60", "Ge 5.90 5.41 11.35", "Ge 8.21 3.10 11.30", "Ge 5.11 0.53 11.26", "Ge 10.79 6.21 11.26", "Ge 3.35 2.29 11.26", "Ge 9.02 7.96 11.26", "Ge 0.53 10.79 11.26", "Ge 2.29 9.02 11.25", "Ge 4.29 4.17 10.00", "Ge 7.15 7.02 10.00", "Ge 1.50 1.33 9.99", "Ge 9.99 9.82 9.99", "Ge 1.33 7.16 9.99", "Ge 4.16 9.99 9.99", "Ge 6.98 1.44 9.99", "Ge 9.87 4.34 9.99"]}, "beyond_DFT": {"method": "The RPA is exact exchange and the random-phase approximation's correlation on PBEsol's orbitals, in our DFT code, as single points without spin on the r²SCAN+rVV10 structures, and rSE adds renormalised single excitations. The slabs have one shifted k-point, or 2×2 where that needed a large correction, and 10 Å or more of vacuum, and the response a cutoff of 200 eV, with our DFT code's own corrections for the mesh and that cutoff. A 2×2 mesh moved three such energies by at most 2%, and six with large corrections by 1 to 22% (about 0.02 eV at most). 400 eV moved three on Si(100) by about 1%. These values haven't been checked against measurements.", "k_mesh": "1×1", "reaction": "H₂O(g) → O(surface) + H₂(g)", "mean_from_the_starting_surface_eV": {"RPA": -0.13, "RPA+rSE": -0.41}}, "run_times": ["r²SCAN+rVV10 relaxation of the starting surface in our DFT code, with other functionals' single points (80 atoms): 1,788 s on 16 vCPUs (Intel Xeon).", "r²SCAN+rVV10 relaxations of a gas in our DFT code, with other functionals' single points, 6 runs (1 to 3 atoms): 29 to 800 s each on 8 vCPUs (AMD EPYC).", "relaxations with the treatment undone, on the learned potential PET-MAD-S (1.6): 30 s on 16 vCPUs (Intel Xeon).", "r²SCAN+rVV10 relaxations of the surfaces that products leave behind, in our DFT code, with other functionals' single points (78 atoms): 8,204 s on 16 vCPUs (Intel Xeon).", "HSE06 single points in our DFT code, from r²SCAN+rVV10's states, 2 runs (80 to 82 atoms): 100 to 128 s each on one H100.", "a look for atoms to remove, on the learned potential PET-MAD-S (1.6): 40 s on 16 vCPUs (Intel Xeon).", "basin hopping on the learned potentials PET-MAD-XS and PET-MAD-S (1.6), 2 runs (82 atoms): 779 to 1,011 s each on 16 vCPUs (AMD EPYC, Intel Xeon).", "r²SCAN+rVV10 relaxations of a coverage's candidates in our DFT code, with other functionals' single points (82 atoms): 2,643 s on 16 vCPUs (AMD EPYC).", "r²SCAN+rVV10 relaxations of the surfaces that products leave behind, in our DFT code, with other functionals' single points, 2 runs (80 atoms): 3,692 to 3,857 s each on 32 vCPUs (AMD EPYC, AMD EPYC 9755).", "the RPA on PBEsol's orbitals, in our DFT code, 4 runs (2 to 82 atoms): 11 to 52 s each on one H100."]}